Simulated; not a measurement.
{"formula": "Li3AlH6", "space_group": "R-3", "property": "elastic stiffness", "method": {"name": "r²SCAN, from the stresses under strains of about 1% with the atoms relaxed, at 0 K", "program": "dft", "known_error": "In our tests of r²SCAN on semiconductors and insulators without moments, the bulk modulus was typically 6% from the measured one (167 crystals), and the shear modulus 4%, mostly too high (57)."}, "notes": ["The constants are the independent ones, in Voigt's notation, with x along a and y in the plane of a and b.", "The first three moduli are a polycrystal's, as Hill's means of Reuss's and Voigt's bounds, and they give the sound speeds and the Debye temperature. The hydrostatic bulk modulus is a single crystal's, in the limit of zero pressure. The minimum conductivity is Cahill's estimate of what vibrations alone would carry in the same solid fully disordered, at high temperature, and isn't the crystal's.", "An elastically stable crystal can still have unstable vibrations.", "The remaining notes are on the crystal's structure and ground state.", "The gap in r²SCAN is typically 20 to 30% too narrow, by our tests."], "structure": {"cell": {"a": 7.984, "c": 9.411}, "sites": [["Li", "18f", 0.0431, 0.2685, 0.2078], ["Al", "3a", 0, 0, 0], ["Al", "3b", 0, 0, 0.5], ["H", "18f", 0.0227, 0.1828, 0.8883], ["H", "18f", 0.027, 0.195, 0.4003]], "relaxed_in": "r²SCAN", "starting_structure": "a measured one, of the deuterated compound, from the Crystallography Open Database"}, "values": {"bulk_modulus_GPa": 37.1, "shear_modulus_GPa": 26.1, "young_modulus_GPa": 63.4, "poisson_ratio": 0.22, "elastically_stable": true, "elastic_constants_GPa": {"C11": 77.2, "C12": 16.9, "C13": 19.8, "C33": 67.0, "C44": 27.6, "C14": -4.4, "C15": 11.1}, "density_g_per_cm3": 1.03, "hydrostatic_bulk_modulus_GPa": 37.1, "bulk_modulus_bounds_GPa": [37.1, 37.1], "shear_modulus_bounds_GPa": [24.1, 28.1], "universal_anisotropy_index": 0.83, "bulk_over_shear_modulus": 1.42, "young_moduli_along_x_y_z_GPa": [62.2, 62.2, 58.7], "linear_compressibilities_along_x_y_z_per_TPa": [8.55, 8.55, 9.87], "longitudinal_sound_speed_km_per_s": 8.34, "transverse_sound_speed_km_per_s": 5.02, "mean_sound_speed_km_per_s": 5.56, "debye_temperature_K": 805, "minimum_lattice_thermal_conductivity_W_per_m_K": 2.4}, "measured": ["Measured: bulk modulus 32 GPa (powder, synchrotron X-ray diffraction in a diamond anvil cell).", "Measured: density 1.02 g/cm³."], "ground_state": {"method": "r²SCAN", "program": "dft", "energy_above_hull_meV_per_atom": 0, "magnetic_order": "none"}, "run_times": {"this_property": ["r²SCAN relaxation in a fixed cell for the elastic constants, 5 runs (20 atoms, 108 k-points): from 7 s (1 step) to 34 s (4 steps) on 4 vCPUs, summing to 86 s."]}}